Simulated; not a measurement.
{"formula": "C10H12BrNO2", "space_group": "P2_1", "property": "Bader charges", "method": {"name": "r²SCAN+rVV10, with Bader's analysis of the density", "program": "our DFT code", "known_error": "In our tests on over 100 crystals, our DFT code's and VASP's mean charges of an element differed by 0.01 e in the median, and by about 0.3 e at most, in perchlorates, where our DFT code's match a calculation with all the electrons."}, "notes": ["Sites are numbered by element in the order of the structure's list, and are given only where an element's atoms differ by 0.05 e or more.", "A Bader charge is not an oxidation state: in a salt it's usually smaller, and in an alloy it also counts how the atoms share the space.", "Our own script averages the atoms' charges, and gives any maximum of the density on a bond between two like atoms of a non-metal or metalloid to those atoms.", "The remaining notes are on the crystal's structure and ground state.", "In a crystal of molecules, the gap in r²SCAN+rVV10 was typically 35 to 45% narrower than by G₀W₀ in our tests."], "values": {"mean_charges_e": {"C": 0.27, "H": 0.1, "O": -1.22, "N": -1.32, "Br": -0.08}, "charges_of_unlike_sites_e": {"C1": 0.0, "C2": -0.12, "C3": -0.02, "C4": 0.39, "C5": 0.01, "C6": 0.46, "C7": -0.07, "C8": 0.52, "C9": -0.03, "C10": 1.51, "H1": 0.07, "H2": 0.06, "H3": 0.08, "H4": 0.07, "H5": 0.03, "H6": 0.06, "H7": 0.06, "H8": 0.07, "H9": 0.05, "H10": 0.08, "H11": 0.05, "H12": 0.51, "O1": -1.27, "O2": -1.16}, "mean_basin_volumes_Å3": {"C": 9.2, "H": 6.0, "O": 16.2, "N": 13.9, "Br": 35.5}}, "structure": {"cell": {"a": 4.716, "b": 9.197, "c": 11.538, "beta": 96.3}, "sites": [["C", "2a", 0.0117, -0.0102, 0.48], ["C", "2a", 0.0731, 0.0809, 0.3899], ["C", "2a", 0.1707, 0, 0.5881], ["C", "2a", 0.1598, 0.7164, 0.1317], ["C", "2a", 0.292, 0.1815, 0.4065], ["C", "2a", 0.2829, 0.729, 0.2577], ["C", "2a", 0.3347, 0.3257, 0.0863], ["C", "2a", 0.3903, 0.1023, 0.6065], ["C", "2a", 0.4513, 0.1924, 0.5151], ["C", "2a", 0.4511, 0.8413, 1.0002], ["H", "2a", 0.0182, 0.8091, 0.1136], ["H", "2a", 0.0338, 0.617, 0.1181], ["H", "2a", 0.1608, 0.4122, 0.5337], ["H", "2a", 0.1238, 0.9304, 0.6596], ["H", "2a", 0.1084, 0.7288, 0.3131], ["H", "2a", 0.1452, 0.3897, 0.0569], ["H", "2a", 0.2726, 0.2133, 0.0991], ["H", "2a", 0.3404, 0.2519, 0.3361], ["H", "2a", 0.4055, 0.8298, 0.2726], ["H", "2a", 0.3786, 0.7716, 0.4732], ["H", "2a", 0.4271, 0.3729, 0.1687], ["H", "2a", 0.4678, 0.6228, 0.0298], ["O", "2a", 0.3517, 0.9623, 0.0222], ["O", "2a", 0.4668, 0.6069, 0.2851], ["N", "2a", 0.3727, 0.7184, 0.0503], ["Br", "2a", 0.1527, 0.5679, 0.7568]], "relaxed_in": "r²SCAN+rVV10", "starting_structure": "a measured one from the Crystallography Open Database"}, "ground_state": {"method": "r²SCAN+rVV10", "program": "our DFT code", "energy_above_hull_meV_per_atom": 217, "magnetic_order": "none"}, "notes_on_the_results": {"notes": ["The remaining notes are on the crystal's structure and ground state.", "Its volume ends 8% smaller than in the measured structure from which it began. The calculation leaves out thermal and zero-point expansion."]}, "run_times": {"this_property": ["Our DFT code, r²SCAN+rVV10 single point with Bader charges (52 atoms, 84 k-points): 35 s on 16 vCPUs (AMD EPYC)."]}}